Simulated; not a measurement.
{"formula": "Mg2Pd3Al5", "space_group": "Cmc2_1", "property": "orbital make-up of the electronic states", "method": {"name": "r²SCAN, with Löwdin's projections of the states", "program": "our DFT code", "known_error": "In our tests on 61 crystals, our DFT code and VASP agreed within 0.05 eV on a centre and 1 point on a share nine times in ten, but another choice of orbitals often changes a share by 10 to 60% of itself, and typically moves a centre by 0.1 eV, or by 0.3 for an early metal's d and 0.7 for a metal's p."}, "notes": ["Our DFT code projects the states on free atoms' orbitals, made orthogonal by Löwdin's method, and our own script averages over energy, so counts and shares are approximate.", "A shell's centre is the mean energy of the middle 80% of its filled states, over all its element's atoms, and its marks are the means around their 10% and 90% points. Its count includes its share of the bonds, so a formally empty shell has one too.", "Energies are from the Fermi level, and states are counted down to −12 eV, or −17 for Al 3p. A shell may have gaps between its marks, so its centre is a mean and needn't be a level. Weight in a distant band can pull a mark far out, and the centre too.", "Densities of states are of both spins, and are converged to about 5%, except beside narrow peaks and in dips. Those at the Fermi level are averaged over about 0.1 eV, so beside a steep edge they take in its tail.", "The rest of the states lies in shells that aren't named, such as most elements' outer s, or in no orbital, as between the atoms. Most metals' empty p shells aren't projected on, so their neighbours' counts and shares take in part of that weight."], "values": {"filled_shells": {"Pd 4d": {"electrons_per_atom": 9.4, "centre_eV": -4.21, "lower_mark_eV": -5.5, "upper_mark_eV": -2.8}, "Al 3p": {"electrons_per_atom": 2.4, "centre_eV": -3.64, "lower_mark_eV": -7.4, "upper_mark_eV": -0.7}}, "states_at_the_fermi_level_per_eV_per_atom": 0.3, "mean_states_per_eV_per_atom_in_ranges_from_the_fermi_level": {"−1.5 to 0 eV": 0.32, "−0.3 to 0 eV": 0.3, "0 to 0.3 eV": 0.29, "0 to 1.5 eV": 0.28}, "shares_at_the_fermi_level_percent": {"Al 3p": 59, "Pd 4d": 14, "the rest": 27}, "states_at_the_fermi_level_per_eV_per_atom_of_its_element": {"Pd 4d": 0.14, "Al 3p": 0.35}}, "structure": {"cell": {"a": 4.247, "b": 24.367, "c": 6.339}, "sites": [["Mg", "4a", 0, 0.0281, 0], ["Mg", "4a", 0, 0.3056, 0.2415], ["Pd", "4a", 0, 0.126, 0.7714], ["Pd", "4a", 0, 0.273, 0.7527], ["Pd", "4a", 0, 0.4661, 0.8078], ["Al", "4a", 0, 0.0899, 0.3933], ["Al", "4a", 0, 0.199, 0.0508], ["Al", "4a", 0, 0.1995, 0.461], ["Al", "4a", 0, 0.3773, 0.5961], ["Al", "4a", 0, 0.4321, 0.1872]], "relaxed_in": "r²SCAN", "starting_structure": "a calculated one from the Alexandria database"}, "ground_state": {"method": "r²SCAN", "program": "our DFT code", "energy_above_hull_meV_per_atom": 74, "magnetic_order": "none"}, "notes_on_the_results": {"notes": ["Within 1.5 eV of the Fermi level the density of states, per eV and atom and averaged over about 0.1 eV, is highest (0.40) at −1.35 eV. Within 1.5 eV of the Fermi level it is lowest (0.22) at +1.15 eV."]}, "run_times": {"this_property": ["Our DFT code, r²SCAN single point with density of states (20 atoms, 486 k-points, 2,816-point k-mesh for the density of states): 2.9 min on 16 vCPUs (AMD EPYC)."]}}